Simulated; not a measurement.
{"formula": "Ni(BF4)2", "space_group": "C2/c", "property": "relaxed structure and formation energy", "method": {"name": "r²SCAN+U+rVV10 (U = 2.4 eV on Ni)", "program": "dft", "known_error": "On oxides and halides with a U in our tests, it missed measured formation enthalpies by 0.03 eV per atom and volumes by 2% on average; but in 131 F-rich crystals, r²SCAN+rVV10, mostly without a U, made every volume smaller than the measured one, by 6% on average. Its competing phases and elements may have used any of our builds. Put on one zero, their energies agreed within 0.13 meV per atom in nine of ten, but about one magnetic run in fifty ended in another state."}, "notes": ["A learned potential took the relaxation's first steps, and DFT finished it. No distortion of lower symmetry was looked for, except any that an order of spins or orbitals brings, so the crystal may be unstable against one.", "The hull is built from a list of measured and predicted phases of these elements, in the same method. Most of those were relaxed by a learned potential and then loosely by DFT, which in a few left the potential's cell as it was.", "The energies of the metals with a U, and of O₂, F₂ and Cl₂, each have a shift that is fitted to measured formation enthalpies.", "In our tests on fluorides of Cr and Co, the method favoured the metal's higher valence by about 0.2 eV per metal atom, which bears on the energy above the hull.", "A label such as F1 counts that element's sites, in the structure's order.", "The formation energy is relative to Ni's fitted energy, α-rhombohedral B and F₂'s fitted energy.", "Our list of phases has no other structure of this formula, so none was compared.", "In our tests on five chlorides and bromides, the gap in r²SCAN with a U was up to 1.5 eV too narrow. We have tested no fluoride, whose gap may be several eV too narrow.", "r²SCAN+U+rVV10 can choose the wrong magnetic order, or give one to a crystal that really has none."], "caution": "Some of these results are doubtful; see the notes after them.", "values": {"formation_energy_eV_per_atom": -2.79, "energy_above_hull_meV_per_atom": 18, "band_gap_eV": 5.3, "gap_is_direct": false, "least_direct_gap_eV": 5.31, "density_g_per_cm3": 3.03, "volume_Å3_per_atom": 11.57, "magnetic_order": "ferromagnetic", "kind_of_order_is_decided_in_this_method": false, "net_moment_μB_per_formula_unit": 2.0, "dimensions_of_bonding": 1, "is_polar": false, "nearest_neighbours_Å": {"B–F": 1.34, "Ni–F": 1.99}, "neighbours": {"Ni": "6 F (2 at 1.99, 2 at 2.03 and 2 at 2.04 Å) [NiF₆ octahedron, angles 66 to 104°]", "B": "4 F at 1.34 to 1.44 Å", "F1": "1 B at 1.44 Å and 1 Ni at 2.03 Å (B–F–Ni 96°)", "F2": "1 B at 1.42 Å and 1 Ni at 1.99 Å (B–F–Ni 134°)", "F3": "1 B at 1.43 Å and 1 Ni at 2.04 Å (B–F–Ni 95°)", "F4": "1 B at 1.34 Å"}, "lowest_mixture_of_other_formulas": [{"formula": "Ni(BF4)F", "space_group": "C2/c", "share_of_atoms": 0.636, "formation_energy_eV_per_atom": -2.701, "structure_is_from": "Alexandria"}, {"formula": "BF3", "space_group": "P2_1/c", "share_of_atoms": 0.364, "formation_energy_eV_per_atom": -2.993, "structure_is_from": "the Materials Project"}], "energy_above_that_mixture_meV_per_atom": 18}, "structure": {"cell": {"a": 11.914, "b": 6.277, "c": 8.919, "beta": 130.27}, "sites": [["Ni", "4e", 0, 0.0021, 0.25], ["B", "8f", 0.0944, 0.2526, 0.543], ["F", "8f", 0.051, 0.2352, 0.1449], ["F", "8f", 0.0852, 0.2235, 0.6928], ["F", "8f", 0.1658, 0.0712, 0.5392], ["F", "8f", 0.1591, 0.4375, 0.5639]], "relaxed_in": "r²SCAN+U+rVV10 (U = 2.4 eV on Ni)", "before_relaxation": {"source": "a calculated one from the Alexandria database", "space_group": "C2/c", "cell": {"a": 12.476, "b": 6.699, "c": 9.017, "beta": 127.59}, "sites": [["Ni", "4e", 0, 0.0213, 0.25], ["B", "8f", 0.0958, 0.242, 0.5497], ["F", "8f", 0.0389, 0.2423, 0.1289], ["F", "8f", 0.0836, 0.1942, 0.6943], ["F", "8f", 0.1576, 0.0734, 0.5252], ["F", "8f", 0.1634, 0.4145, 0.5863]]}}, "notes_on_the_results": {"notes": ["The lowest orders that were compared lie within 1 meV per magnetic atom of each other, so in this method the crystal would order only below about 10 K, if at all, unless other pairs of spins couple more strongly.", "Through its 6 F, Ni shares edges with 2 B, and corners with 2 B. Through its 4 F, B shares an edge with 1 Ni, and a corner with 1 Ni.", "The strongest bonds, judged by their lengths, form chains, and the shortest contact between those is F–F at 2.76 Å.", "The magnetic order is undecided, since the lowest states are too close to rank with confidence.", "The gap depends on the order: in r²SCAN+U+rVV10 and on the same k-points, another state, with opposed spins and no net moment, has a gap that is 0.08 eV wider.", "Occupations of the d shells' natural orbitals, out of 1 for each spin, with U = 2.4 eV on Ni: Ni, majority 1.00 × 5 and minority 1.00 × 3, 0.09 × 2.", "The band gap is indirect, from a point near k = (0.5, 0, −0.5) to Γ. Both edges of the gap belong to the minority spin. The least direct gap within one spin lies at a point near k = (0.43, 0, −0.42). Here k is in the reciprocal axes of the conventional cell."]}, "run_times": {"relaxation_and_ground_state": ["The learned potential PET-OMat, first guess at the structure, which DFT may not use (22 atoms): 16 s on 4 vCPUs (AMD EPYC).", "r²SCAN+U+rVV10 single point, 21 runs (spin-polarised): from 6 s (22 atoms, 48 k-points, light settings) to 31 s (44 atoms, 64 k-points, light settings) on 16 vCPUs (AMD EPYC), summing to 4.5 min.", "r²SCAN+U+rVV10 single point (22 atoms, 45 k-points, light settings): 10 s on 4 vCPUs (AMD EPYC).", "r²SCAN+U+rVV10 relaxation, 6 runs (spin-polarised): from 12 s (22 atoms, 45 k-points, 2 steps) to 36 s (44 atoms, 18 k-points, 10 steps) on 16 vCPUs (AMD EPYC), summing to 2.3 min.", "r²SCAN+U+rVV10 single point with band energies, 2 runs (22 atoms, 160 k-points, spin-polarised): 16 s (bands at 27 k-points) and 27 s (bands at 107 k-points) on 16 vCPUs (AMD EPYC).", "Together these used 2.0 vCPU-hours."]}}